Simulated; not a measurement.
{"formula": "FeSb4", "space_group": "C222_1", "property": "Mössbauer parameters", "of": {"nucleus": "57Fe"}, "method": {"name": "r²SCAN", "program": "dft", "known_error": "In our tests its isomer shifts missed 37 measured ones by 0.07 mm/s on average, and its splittings were typically a quarter off, but far more in FeSi, FeP and FeSe and where d orbitals are nearly degenerate."}, "notes": ["The parameters are for atoms at rest. Velocities are for the γ ray of 14.41 keV. The splitting has the sign of eQVzz, for the excited level's tabulated quadrupole moment Q of +160 mb (Stone, IAEA, INDC(NDS)-0833, 2021).", "The isomer shift is against α-iron, at room temperature, from the density at the nucleus by a straight line that is fitted to the measured shifts of 37 sites.", "Spin–orbit coupling is left out, which can move the gradients at and beside Sb. In our tests it moved some heavy elements' by next to nothing, and Bi's in Bi₂Se₃ by over half.", "The remaining notes are on the crystal's structure and ground state.", "r²SCAN puts the magnetic metals Cr, Fe and Co too low in energy beside many of their compounds, so one that has been made can seem unstable, most of all where that element is among its competing phases."], "caution": "The crystal's structure or ground state is in some doubt; see the notes after the results.", "values": {"sites": {"Fe": {"isomer_shift_mm_per_s": 0.43, "quadrupole_splitting_mm_per_s": -0.51, "Vzz_1e21_V_per_m2": -3.05, "asymmetry": 0.28, "Vzz_axis": "at 71° to its shortest bond (to Sb)"}}}, "structure": {"cell": {"a": 6.025, "b": 12.193, "c": 6.576}, "sites": [["Fe", "4b", 0, 0.1854, 0.25], ["Sb", "8c", 0.185, 0.1955, 0.6098], ["Sb", "8c", 0.2313, 0.4714, 0.7095]], "relaxed_in": "r²SCAN", "starting_structure": "a guess, made by putting other elements into another crystal's structure, and relaxing or resizing it with learned potentials"}, "ground_state": {"method": "r²SCAN", "program": "dft", "energy_above_hull_meV_per_atom": 116, "magnetic_order": "none"}, "notes_on_the_results": {"notes": ["By Löwdin's projections, Fe's d orbitals hold 7.16 electrons, and dxy + dx²−y² − (dxz + dyz)/2 − dz² is −0.12, with z along the axis of Vzz. These counts move charge from anions to cations, so they compare only between sites with like neighbours, and to about 0.03 electron. A positive imbalance makes Vzz more positive, but uneven p orbitals, which aren't counted, often outweigh it.", "The remaining notes are on the crystal's structure and ground state.", "In r²SCAN, a gap as narrow as this crystal's is often half the real one, or less."]}, "run_times": {"this_property": ["r²SCAN single point with electric field gradients (10 atoms, 144 k-points): 21 s on 4 vCPUs (AMD EPYC).", "r²SCAN single point (10 atoms, 144 k-points): 35 s on 4 vCPUs (AMD EPYC).", "Together these used 3.7 vCPU-minutes."]}}